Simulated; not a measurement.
{"formula": "CuAlSeS", "space_group": "I2_12_12_1", "property": "Seebeck coefficient against doping and temperature", "of": {"carriers": "electrons"}, "method": {"name": "Boltzmann equation at a constant relaxation time, on r²SCAN's bands with spin–orbit coupling", "program": "The DFT code and BoltzTraP2 26.3.1"}, "notes": ["BoltzTraP2 interpolated the bands from 227 k-points that symmetry leaves distinct, and misses further points near the edges by about 1 meV.", "Each mass is that of one parabolic band with as many electrons and the same conductivity or Seebeck coefficient.", "The values without an axis are for grains of all orientations side by side.", "While one sign of carrier conducts, the coefficient depends on how the relaxation time changes with energy, and not on its length. The second set of values has scattering in proportion to the density of states, which in doped crystals missed measurements by more, nearly always falling short, and sometimes had the wrong sign.", "Doping only moves the Fermi level in the static crystal's bands, which is crude at 10²¹ per cm³. Phonon drag and polarons are left out, and whether the crystal can be so doped or so heated isn't calculated.", "The remaining notes are on the crystal's structure and ground state.", "r²SCAN puts Cu's and Ag's filled d levels too high, so such a compound's gap is typically 0.6 to 1.1 eV too narrow, and can close."], "caution": "Some of these results are doubtful; see the notes after them.", "structure": {"cell": {"a": 5.447, "b": 5.436, "c": 10.765}, "sites": [["Cu", "4c", 0, 0.25, 0.1395], ["Al", "4c", 0, 0.25, 0.6297], ["Se", "4b", 0.25, 0.4978, 0], ["S", "4a", 0.2614, 0, 0.25]], "relaxed_in": "r²SCAN", "starting_structure": "a calculated one from the Materials Project"}, "values": {"net_doping_per_cm3": [1e+18, 1e+19, 1e+20, 1e+21], "seebeck_coefficient_microvolt_per_K": {"300 K": [-308, -132, -55, null], "600 K": [-410, -224, -106, null], "900 K": [-490, -300, -155, null]}, "seebeck_coefficient_with_scattering_by_density_of_states_microvolt_per_K": {"300 K": [-255, -89, 10, null], "600 K": [-340, -153, -15, null], "900 K": [-396, -203, -48, null]}, "seebeck_coefficient_by_axis_microvolt_per_K": {"a": {"300 K": [-309, -134, -53, null], "600 K": [-411, -224, -104, null], "900 K": [-489, -298, -152, null]}, "b": {"300 K": [-308, -133, -51, null], "600 K": [-409, -222, -101, null], "900 K": [-487, -296, -151, null]}, "c": {"300 K": [-306, -131, -60, null], "600 K": [-410, -224, -114, null], "900 K": [-495, -305, -162, null]}}, "conductivity_over_relaxation_time_1e18_per_ohm_m_s": {"300 K": [0.11, 1.1, 8.3, null], "600 K": [0.1, 0.99, 7.9, null], "900 K": [0.09, 0.88, 7.5, null]}, "conductivity_over_relaxation_time_by_axis_1e18_per_ohm_m_s": {"a": {"300 K": [0.11, 1.1, 8.4, null], "600 K": [0.1, 1.0, 8.0, null], "900 K": [0.091, 0.89, 7.5, null]}, "b": {"300 K": [0.11, 1.1, 8.2, null], "600 K": [0.1, 1.0, 7.8, null], "900 K": [0.09, 0.87, 7.2, null]}, "c": {"300 K": [0.11, 1.1, 8.2, null], "600 K": [0.1, 0.98, 8.0, null], "900 K": [0.09, 0.88, 7.7, null]}}, "fermi_level_above_the_conduction_band_bottom_eV": {"300 K": [-0.03, 0.06, 0.26, null], "600 K": [-0.11, 0.02, 0.23, null], "900 K": [-0.23, -0.04, 0.2, null]}, "conductivity_mass_in_electron_masses": {"300 K": [0.25, 0.26, 0.34, null], "600 K": [0.28, 0.28, 0.36, null], "900 K": [0.31, 0.32, 0.38, null]}, "seebeck_mass_in_electron_masses": {"300 K": [0.23, 0.24, 0.4, null], "600 K": [0.26, 0.27, 0.42, null], "900 K": [0.33, 0.34, 0.46, null]}, "highest_power_factor_over_relaxation_time_1e10_W_per_m_K2_s": {"300 K": 3.2, "600 K": 13, "900 K": 27}, "doping_at_that_power_factor_per_cm3": {"300 K": 5e+20, "600 K": 6e+20, "900 K": 6e+20}, "seebeck_coefficient_at_that_power_factor_microvolt_per_K": {"300 K": -32, "600 K": -62, "900 K": -88}, "with_a_coefficient_of_at_least_100_microvolt_per_K": {"highest_power_factor_over_relaxation_time_1e10_W_per_m_K2_s": {"300 K": 1.9, "600 K": 9.6, "900 K": 25}, "doping_at_that_power_factor_per_cm3": {"300 K": 1e+19, "600 K": 1e+20, "900 K": 4e+20}, "seebeck_coefficient_at_that_power_factor_microvolt_per_K": {"300 K": -130, "600 K": -100, "900 K": -100}}, "gap_of_these_bands_eV": 1.81}, "ground_state": {"method": "r²SCAN", "program": "dft", "energy_above_hull_meV_per_atom": 9, "magnetic_order": "none"}, "notes_on_the_results": {"notes": ["The bands have a gap of 1.81 eV, against a gap of 1.82 eV without spin–orbit coupling.", "Within 0.3 eV of their bottom, the conduction bands have minima at Γ (one valley) and at the zone-boundary point k = (0, 0, 1) (one valley, 0.23 eV higher). Here k is in the reciprocal axes of the conventional cell. Valleys with a barrier of under 15 meV between them count as one.", "A null Seebeck coefficient at one doping is where the Fermi level would lie over 0.5 eV beyond the gap, which wasn't calculated.", "The highest power factor is sought among the dopings of 10¹⁷ to 10²¹ per cm³ that give the coefficient the carriers' own sign, and leave the Fermi level within 0.5 eV of the gap. At 300, 600 and 900 K it is still rising at one of those limits. At 300, 600 and 900 K its coefficient is under 100 μV/K in size, so the carriers' own conduction of heat would leave a poor thermoelectric."], "on_the_method": {"known_error": "In our only tests with gaps over 1 eV in r²SCAN, on three oxides and TiCoSb, whose gaps reach 2.2 eV, it fell short of all 14 measured coefficients, typically by a third."}}, "run_times": {"this_property": ["r²SCAN+SOC single point with band energies, 3 runs (8 atoms, 72 k-points): from 16 s (bands at 48 k-points) to 23 s (bands at 145 k-points) on 16 vCPUs (AMD EPYC), summing to 59 s.", "BoltzTraP2, band interpolation and Boltzmann transport (8 atoms, 18 bands, 227 irreducible k-points): 6 s on 4 vCPUs (AMD EPYC).", "BoltzTraP2, band interpolation and search for valleys (8 atoms, 18 bands, 227 irreducible k-points): 2 s on 4 vCPUs (AMD EPYC).", "Together these used 16 vCPU-minutes."]}}